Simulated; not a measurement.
{"series": "(CH3)2NNH2* → N(CH3)2* + NH2* on Ru(0001)", "what_changes": "the layer that covers the face", "about": "These values are gathered from the members' own records, and the series may have further members that aren't given here. A pair of members is compared in the methods that have both. The methods disagree on it if two put it in opposite orders, each by more than any stated margin, and it's otherwise too close to tell if one is within that margin. Signs are counted likewise. A percentage is null where the mean size is within the margin. Agreement between methods doesn't show that they're right.", "quantities": [{"quantity": "the top above the free molecule, in eV", "methods_and_checks": ["Plane-wave PAW DFT. rev-vdW-DF2 made the structures and vibrations, from starts that learned potentials proposed, and r²SCAN+rVV10, optB88-vdW and RPBE are single points on those structures. optB88-vdW is close kin to rev-vdW-DF2, so their agreement shows little. RPBE has no dispersion, so it binds large fragments too weakly, to the slab and to each other. A star marks what is adsorbed. Energies are electronic, with no zero-point energy unless they say so. PET-MAD ran with D3 dispersion. A covered cell keeps its whole layer, and no barrier to getting through that is counted. Against 15 barriers of small molecules on Ru, Rh, Ir and NiAl, derived from measurements (three are those of functionals that match molecular beams, one of them RPBE), the mean absolute error was 0.41 eV (46% of the mean size) in rev-vdW-DF2, 0.50 (55%) in r²SCAN+rVV10, 0.35 (39%) in optB88-vdW and 0.16 (18%) in RPBE. On average rev-vdW-DF2 put the 7 from the gas 0.56 eV (77%) too low, the 5 splittings on the surface 0.29 eV (31%) too low and the 3 recombinations 0.28 eV (22%) too high. In rev-vdW-DF2, 29 differences between them of over 0.2 eV (0.87 on average) were 58% off, and 86% had the right sign. So rev-vdW-DF2 missed our pass mark (0.2 eV and 25%, with differences under 50% off and 85% right in sign). RPBE met it. Trends between faces are barely tested. No measured case had a halogen, a precursor or a large ligand, or was on Mo or a silicide. That check is of clean faces. Among spectators only two values were checked, water's binding among O on Ru and CO's barrier to burning among O on Rh (with 0.44 of a layer, against the measured 0.5), and the mean absolute error was 0.18 eV (20% of the mean size) in rev-vdW-DF2, 0.33 (37%) in r²SCAN+rVV10, 0.18 (21%) in optB88-vdW and 0.27 (30%) in RPBE. These are too few for a pass."], "members": [{"member": "none", "rev-vdW-DF2": -1.47, "r²SCAN+rVV10": -1.63, "optB88-vdW": -1.51, "RPBE": -0.15}, {"member": "cymene*, 1 in the cell, or 0.6 a nm² (cymene is p-cymene, C10H14)", "note": "Its own record lists doubts.", "rev-vdW-DF2": -1.18, "r²SCAN+rVV10": -1.3, "optB88-vdW": -1.28, "RPBE": 0.09}, {"member": "PhEt*, 2 in the cell, or 1.3 a nm² (PhEt is ethylbenzene, C8H10)", "note": "Its own record lists doubts.", "rev-vdW-DF2": -1.07, "r²SCAN+rVV10": -1.2, "optB88-vdW": -1.14, "RPBE": 0.46}, {"member": "cod*, 2 in the cell, or 1.3 a nm² (cod is 1,5-cyclooctadiene, C8H12)", "note": "Its own record lists doubts.", "rev-vdW-DF2": -1.13, "r²SCAN+rVV10": -1.25, "optB88-vdW": -1.23, "RPBE": 0.23}, {"member": "dmbd*, 2 in the cell, or 1.3 a nm² (dmbd is 2,3-dimethylbutadiene, C6H10)", "note": "Its own record lists doubts.", "rev-vdW-DF2": -1.14, "r²SCAN+rVV10": -1.27, "optB88-vdW": -1.13, "RPBE": 0.28}, {"member": "dmpd*, 2 in the cell, or 1.3 a nm² (dmpd is 2,4-dimethylpentadienyl, C7H11)", "note": "Its own record lists doubts.", "rev-vdW-DF2": -1.07, "r²SCAN+rVV10": -1.23, "optB88-vdW": -1.12, "RPBE": 0.33}, {"member": "hfac*, 2 in the cell, or 1.3 a nm² (hfac is hexafluoroacetylacetonate, C5HO2F6)", "note": "Its own record lists doubts.", "rev-vdW-DF2": -1.91, "r²SCAN+rVV10": -2.04, "optB88-vdW": -2.04, "RPBE": -0.41}, {"member": "(Cp)*, 3 in the cell, or 1.9 a nm² (Cp is cyclopentadienyl, C5H5)", "note": "Its own record lists doubts.", "rev-vdW-DF2": -0.91, "r²SCAN+rVV10": -1.04, "optB88-vdW": -0.99, "RPBE": 0.65}, {"member": "(EtCp)*, 3 in the cell, or 1.9 a nm² (EtCp is ethylcyclopentadienyl, C7H9)", "note": "Its own record lists doubts.", "rev-vdW-DF2": -0.9, "r²SCAN+rVV10": -0.99, "optB88-vdW": -1.02, "RPBE": 0.77}, {"member": "(MeCp)*, 3 in the cell, or 1.9 a nm² (MeCp is methylcyclopentadienyl, C6H7)", "note": "Its own record lists doubts.", "rev-vdW-DF2": -0.96, "r²SCAN+rVV10": -1.09, "optB88-vdW": -1.04, "RPBE": 0.53}, {"member": "chd*, 3 in the cell, or 1.9 a nm² (chd is 1,3-cyclohexadiene, C6H8)", "note": "Its own record lists doubts.", "rev-vdW-DF2": -1.01, "r²SCAN+rVV10": -0.96, "optB88-vdW": -1.17, "RPBE": 0.5}, {"member": "CH2CHCHCH2*, 2 in the cell, or 2.0 a nm²", "note": "Its own record lists doubts.", "rev-vdW-DF2": -0.92, "r²SCAN+rVV10": -0.98, "optB88-vdW": -1.08, "RPBE": 0.53}, {"member": "acac*, 4 in the cell, or 2.5 a nm² (acac is acetylacetonate, C5H7O2)", "note": "Its own record lists doubts.", "rev-vdW-DF2": -0.61, "r²SCAN+rVV10": -0.69, "optB88-vdW": -0.94, "RPBE": 0.51}, {"member": "CH2CHCH2*, 3 in the cell, or 2.9 a nm²", "note": "Its own record lists doubts.", "rev-vdW-DF2": -0.68, "r²SCAN+rVV10": -0.83, "optB88-vdW": -0.74, "RPBE": 1.11}, {"member": "PF3*, 3 in the cell, or 2.9 a nm²", "note": "Its own record lists doubts.", "rev-vdW-DF2": -1.67, "r²SCAN+rVV10": -1.78, "optB88-vdW": -1.8, "RPBE": -0.1}, {"member": "tmm*, 3 in the cell, or 2.9 a nm² (tmm is trimethylenemethane, C4H6)", "note": "Its own record lists doubts.", "rev-vdW-DF2": -0.02, "r²SCAN+rVV10": -0.29, "optB88-vdW": -0.06, "RPBE": 2.12}, {"member": "Me-amd*, 5 in the cell, or 3.1 a nm² (Me-amd is N,N'-dimethylacetamidinate, C4H9N2)", "note": "Its own record lists doubts.", "rev-vdW-DF2": 0.65, "r²SCAN+rVV10": 0.44, "optB88-vdW": 0.51, "RPBE": 3.04}, {"member": "C2H5*, 5 in the cell, or 4.9 a nm²", "note": "Its own record lists doubts. ", "rev-vdW-DF2": -0.18, "r²SCAN+rVV10": -0.25, "optB88-vdW": -0.4, "RPBE": 1.61}, {"member": "CH3*, 6 in the cell, or 5.9 a nm²", "note": "Its own record lists doubts.", "rev-vdW-DF2": -0.45, "r²SCAN+rVV10": -0.53, "optB88-vdW": -0.72, "RPBE": 1.08}, {"member": "Cl*, 6 in the cell, or 5.9 a nm²", "note": "Its own record lists doubts.", "rev-vdW-DF2": -0.82, "r²SCAN+rVV10": -0.96, "optB88-vdW": -0.97, "RPBE": 0.83}, {"member": "CO*, 10 in the cell, or 9.8 a nm²", "note": "Its own record lists doubts. ", "rev-vdW-DF2": -0.45, "r²SCAN+rVV10": -0.6, "optB88-vdW": -0.45, "RPBE": 2.01}, {"member": "NH*, 10 in the cell, or 9.8 a nm²", "note": "Its own record lists doubts. ", "rev-vdW-DF2": 0.06, "r²SCAN+rVV10": -0.13, "optB88-vdW": -0.06, "RPBE": 1.78}, {"member": "O*, 10 in the cell, or 9.8 a nm²", "note": "Its own record lists doubts.", "rev-vdW-DF2": -1.31, "r²SCAN+rVV10": -1.52, "optB88-vdW": -1.41, "RPBE": 0.28}, {"member": "F*, 12 in the cell, or 11.8 a nm²", "note": "Its own record lists doubts.", "rev-vdW-DF2": -0.51, "r²SCAN+rVV10": -0.81, "optB88-vdW": -0.63, "RPBE": 1.57}], "agreement": {"margin": 0.05, "all methods but RPBE": {"on_each_member's_sign": {"agree": 22, "disagree": 1, "too_close_to_tell": 1}, "on_each_pair's_order": {"agree": 238, "disagree": 7, "too_close_to_tell": 31}}, "all methods": {"on_each_member's_sign": {"agree": 4, "disagree": 20}, "on_each_pair's_order": {"agree": 226, "disagree": 14, "too_close_to_tell": 36}}, "r²SCAN+rVV10 against rev-vdW-DF2": {"on_each_member's_sign": {"agree": 22, "disagree": 1, "too_close_to_tell": 1}, "on_each_pair's_order": {"agree": 253, "disagree": 2, "too_close_to_tell": 21}, "mean_difference": -0.136, "mean_absolute_difference_as_percent_of_the_mean_size": 16.0, "mean_absolute_difference_in_changes_between_members_as_percent_of_their_mean_size": 11.9}, "optB88-vdW against rev-vdW-DF2": {"on_each_member's_sign": {"agree": 22, "disagree": 1, "too_close_to_tell": 1}, "on_each_pair's_order": {"agree": 248, "disagree": 2, "too_close_to_tell": 26}, "mean_difference": -0.115, "mean_absolute_difference_as_percent_of_the_mean_size": 13.2, "mean_absolute_difference_in_changes_between_members_as_percent_of_their_mean_size": 13.3}, "RPBE against rev-vdW-DF2": {"on_each_member's_sign": {"agree": 5, "disagree": 18, "too_close_to_tell": 1}, "on_each_pair's_order": {"agree": 243, "disagree": 9, "too_close_to_tell": 24}, "mean_difference": 1.64, "mean_absolute_difference_as_percent_of_the_mean_size": 186.5, "mean_absolute_difference_in_changes_between_members_as_percent_of_their_mean_size": 56.0}}}]}